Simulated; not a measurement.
{"formula": "Mg2Rh2Ga", "space_group": "P4/mbm", "property": "orbital make-up of the electronic states", "method": {"name": "r²SCAN, with Löwdin's projections of the states", "program": "our DFT code", "known_error": "In our tests on 61 crystals, our DFT code and VASP agreed within 0.05 eV on a centre and 1 point on a share nine times in ten, but another choice of orbitals often changes a share by 10 to 60% of itself, and typically moves a centre by 0.1 eV, or by 0.3 for an early metal's d and 0.7 for a metal's p."}, "notes": ["Our DFT code projects the states on free atoms' orbitals, made orthogonal by Löwdin's method, and our own script averages over energy, so counts and shares are approximate.", "A shell's centre is the mean energy of the middle 80% of its filled states, over all its element's atoms, and its marks are the means around their 10% and 90% points. Its count includes its share of the bonds, so a formally empty shell has one too.", "Energies are from the Fermi level, and states are counted down to −12 eV, or −17 for Ga 4s and Ga 4p. A shell may have gaps between its marks, so its centre is a mean and needn't be a level. Weight in a distant band can pull a mark far out, and the centre too.", "Densities of states are of both spins, and are converged to about 5%, except beside narrow peaks and in dips. Those at the Fermi level are averaged over about 0.1 eV, so beside a steep edge they take in its tail.", "The rest of the states lies in shells that aren't named, such as most elements' outer s, or in no orbital, as between the atoms. Most metals' empty p shells aren't projected on, so their neighbours' counts and shares take in part of that weight."], "structure": {"cell": {"a": 6.325, "c": 4.092}, "sites": [["Mg", "4g", 0.1631, 0.6631, 0], ["Rh", "4h", 0.3556, 0.8556, 0.5], ["Ga", "2b", 0, 0, 0.5]], "relaxed_in": "r²SCAN", "starting_structure": "a calculated one from the Open Quantum Materials Database"}, "values": {"filled_shells": {"Rh 4d": {"electrons_per_atom": 8.7, "centre_eV": -2.65, "lower_mark_eV": -4.2, "upper_mark_eV": -1.2}, "Ga 4s": {"electrons_per_atom": 1.3, "centre_eV": -7.13, "lower_mark_eV": -8.5, "upper_mark_eV": -3.6}, "Ga 4p": {"electrons_per_atom": 2.5, "centre_eV": -3.51, "lower_mark_eV": -5.4, "upper_mark_eV": -1.4}}, "states_at_the_fermi_level_per_eV_per_atom": 0.24, "mean_states_per_eV_per_atom_in_ranges_from_the_fermi_level": {"−1.5 to 0 eV": 0.52, "−0.3 to 0 eV": 0.18, "0 to 0.3 eV": 0.32, "0 to 1.5 eV": 0.37}, "shares_at_the_fermi_level_percent": {"Rh 4d": 46, "Ga 4p": 20, "Ga 4s": 3, "the rest": 32}, "states_at_the_fermi_level_per_eV_per_atom_of_its_element": {"Rh 4d": 0.27, "Ga 4s": 0.033, "Ga 4p": 0.24}}, "ground_state": {"method": "r²SCAN", "program": "our DFT code", "energy_above_hull_meV_per_atom": 5, "magnetic_order": "none"}, "notes_on_the_results": {"notes": ["Within 1.5 eV of the Fermi level the density of states, per eV and atom and averaged over about 0.1 eV, is highest (1.24) at −1.45 eV. Within 1.5 eV of the Fermi level it is lowest (0.14) at −0.45 eV."]}, "run_times": {"this_property": ["Our DFT code, r²SCAN single point with density of states (10 atoms, 324 k-points, 1,936-point k-mesh for the density of states): 14 s on 16 vCPUs (AMD EPYC)."]}}